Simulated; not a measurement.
{"material": "amorphous SiO₂/largely crystalline HfO₂ with an oxide layer of 75% Ca and 25% W", "family": "dipole layers between amorphous silica and largely crystalline hafnia", "design": {"dopant": "W", "codopant": "Ca", "share": 75}, "added_cations_1e14_per_cm2": {"Ca": 5.44, "W": 1.81}, "method": "Learned potentials made this structure. NEP89 quenched the two films, and PET-MAD relaxed them, and then, with every mass set to 25 u, melted the middle of the stack at 5000 K, held it at 3200 K for 4.5 ps, cooled it to 1400 K in 9 ps and then to 100 K, and relaxed it. r²SCAN at 500 eV (PAW, Γ point, dipole correction) then relaxed it for up to 12 steps, towards 0.12 eV/Å. Atoms tagged 0 stayed where the potentials put them, and those tagged 2 moved as one body. The undoped stacks' and crystalline oxides' values were calculated beforehand in the DFT code, with the same PAW files. A threshold shift is the vacuum step of a blank, which is the same stack with a layer of HfO₂, less this stack's.", "check_against_measurements": "This method missed its check: for six elements, differences between mean shifts were 0.32 V off, where 0.25 was allowed and predicting no change gives 0.44. That supports a large change's direction, and not its size. The other quantities are unchecked. No measured shift was compared for Ca. No measured shift was compared for W.", "limits": "There is no silicon channel, gate metal or fixed charge, and the layer was put at the interface by hand. The potentials have no explicit long-range electrostatics. PET-MAD's energies favour large dipoles more than r²SCAN's do, so it probably exaggerates differences between layers. The slab's free faces can set its gap. The melt's height is fixed by an assumed volume for each oxide, which the added thickness mostly repeats.", "note": "This is one small glass. Its step scatters from glass to glass by 0.6 to 1.2 V, depending on the layer, so only the mean of many is a prediction. A state's shares are as the DFT code divides it among the atoms, and another division would give other shares.", "zero_of_the_shifts": "The blank only adds HfO₂ to HfO₂, which should shift nothing, yet its vacuum step lies 0.26 ± 0.05 V from that of the stack with no layer, for an unknown cause. So the zero of these shifts is unsure by about that much, and those from the blank were mostly more negative than the measured ones.", "threshold_shift_of_all_cells_V": {"mean": -0.67, "standard_error": 0.084, "cells": 128, "mean_from_the_stack_with_no_layer": -0.406}, "r2SCAN": {"vacuum_step_hafnia_less_silica_eV": -0.743, "slab_gap_eV": 2.837, "highest_filled_state_shares": {"Si": 0.0, "O": 0.93, "Hf": 0.05, "W": 0.0, "Ca": 0.02}, "lowest_empty_state_shares": {"Si": 0.02, "O": 0.41, "Hf": 0.0, "W": 0.54, "Ca": 0.04}, "threshold_shift_V": -1.17, "largest_force_left_eV_per_angstrom": 0.087, "dopants": {"Ca": {"effective_coordination_number": 5.42, "oxygen_bond_angstrom": 2.388, "share_of_its_oxygens_on_Si": 0.44, "share_of_its_oxygens_on_Hf": 0.48}, "W": {"effective_coordination_number": 4.24, "oxygen_bond_angstrom": 1.818, "share_of_its_oxygens_on_Si": 0.33, "share_of_its_oxygens_on_Hf": 0.22}}, "Si_O_Si_bridges": 43, "oxygens_on_one_Si": 10, "O_O_bonds": 0}, "structure_from_the_learned_potentials": {"cell_angstrom": [10.5, 10.5, 29.0], "elements": "Si Si O O O O Si Si O Si Si Si O O Si O O O O O Si Si Si O Si Si O O Si Si O Si O O O O O Si Si O O O O O O O O O O O Si O Si O O O Si O O O Si O O O O O O O O Si Si O O O O O O O O Hf Hf O Hf Hf O O Hf O O Hf Hf O O O Hf O O O O O O O Hf O O Hf Hf Hf Hf O O Hf Hf O O O Hf Hf O O O O O O Hf O O Hf Hf O O O O Hf O O Hf O O O Hf O Hf O O W Ca O Ca O O O Ca O O O O O O Ca Ca Ca O W", "tags": "01010001011101111101010101100000111011110001101110110101101000011001101012222211222222211221121212121111111222211221222111212212121221111122111111111111111111111111", "positions_angstrom": [[0.085, 1.847, 6.278], [0.999, 8.122, 9.294], [5.733, 1.923, 8.941], [1.39, 2.367, 11.212], [9.48, 2.924, 5.647], [9.494, 8.159, 6.218], [8.336, 3.964, 6.274], [1.378, 9.228, 12.21], [6.788, 7.422, 5.989], [2.852, 3.112, 11.24], [6.875, 1.174, 9.803], [3.914, 0.497, 12.546], [6.843, 3.628, 5.7], [1.937, 7.69, 12.593], [5.481, 9.226, 10.553], [6.78, 8.125, 15.72], [6.079, 8.384, 11.809], [0.098, 9.575, 13.126], [8.656, 5.58, 6.17], [8.112, 8.952, 13.435], [0.212, 9.227, 6.57], [10.394, 2.855, 11.597], [4.4, 2.756, 8.546], [2.868, 4.484, 12.014], [8.275, 7.118, 6.65], [8.75, 6.961, 9.735], [1.217, 9.053, 10.618], [4.267, 8.167, 5.207], [3.259, 9.254, 5.957], [3.869, 7.798, 8.326], [1.657, 8.867, 5.846], [5.261, 3.991, 5.96], [6.798, 1.571, 11.383], [8.105, 5.6, 10.339], [1.732, 2.677, 14.759], [4.216, 2.88, 5.335], [4.422, 10.242, 11.197], [7.787, 2.192, 12.529], [7.589, 7.966, 12.25], [3.509, 3.236, 9.773], [1.594, 2.156, 5.729], [10.28, 0.24, 6.082], [2.362, 7.375, 8.754], [4.719, 8.058, 9.693], [2.41, 10.344, 12.716], [8.092, 7.309, 8.271], [8.338, 1.491, 9.207], [3.767, 2.088, 12.163], [5.663, 5.14, 11.473], [3.715, 9.208, 7.528], [7.217, 5.2, 11.687], [8.472, 8.101, 10.88], [5.203, 6.975, 5.886], [7.571, 6.43, 12.754], [8.313, 3.641, 7.855], [7.401, 1.823, 14.04], [9.586, 8.803, 14.155], [0.012, 2.103, 7.88], [10.376, 6.97, 9.54], [4.516, 6.73, 7.326], [3.172, 1.799, 6.006], [5.078, 5.465, 5.261], [3.427, 1.845, 7.617], [0.02, 3.773, 12.971], [9.848, 3.43, 10.139], [3.462, 0.288, 5.45], [4.916, 3.97, 7.573], [7.766, 3.838, 12.407], [6.561, 10.064, 9.705], [9.313, 2.744, 8.748], [0.419, 3.579, 14.572], [0.502, 9.185, 8.188], [3.042, 7.62, 18.266], [4.361, 4.236, 21.98], [1.885, 2.481, 23.738], [4.694, 5.986, 23.792], [9.944, 2.479, 23.792], [1.885, 5.983, 23.739], [5.801, 9.498, 19.982], [9.611, 5.997, 18.545], [3.251, 9.483, 22.265], [7.134, 9.484, 23.736], [5.839, 7.732, 23.366], [0.587, 4.228, 23.368], [4.361, 0.734, 21.981], [1.833, 7.734, 21.779], [0.586, 7.729, 23.366], [4.59, 7.705, 14.201], [7.727, 10.061, 17.82], [0.59, 0.729, 23.368], [8.502, 9.482, 22.265], [0.382, 2.545, 19.565], [5.934, 6.061, 19.936], [9.614, 0.73, 21.98], [4.11, 2.533, 18.088], [7.084, 7.729, 21.779], [2.804, 0.721, 17.997], [1.885, 9.481, 23.738], [10.425, 0.761, 17.829], [7.135, 5.984, 23.739], [8.299, 4.478, 17.996], [2.952, 9.524, 20.108], [7.117, 4.304, 19.659], [4.566, 6.122, 16.495], [3.001, 4.391, 18.135], [1.618, 7.759, 19.656], [1.632, 4.191, 19.671], [3.25, 5.985, 22.265], [5.836, 0.732, 23.367], [4.693, 9.482, 23.792], [7.131, 2.481, 23.737], [4.316, 9.573, 18.604], [9.589, 9.287, 17.804], [9.944, 5.98, 23.79], [1.834, 4.232, 21.782], [5.507, 7.825, 18.168], [8.5, 2.479, 22.266], [8.501, 5.98, 22.265], [4.691, 2.486, 23.793], [8.379, 7.573, 18.148], [2.948, 2.493, 20.026], [0.382, 7.463, 17.837], [9.611, 4.228, 21.981], [7.975, 2.441, 20.009], [3.251, 2.484, 22.265], [7.083, 0.731, 21.781], [0.476, 9.443, 19.462], [5.836, 4.233, 23.368], [9.635, 2.65, 17.693], [7.081, 4.234, 21.782], [8.368, 5.948, 20.169], [1.834, 0.734, 21.78], [9.612, 7.731, 21.978], [7.006, 7.851, 19.638], [5.485, 3.979, 18.57], [3.078, 5.934, 20.177], [7.154, 0.559, 19.487], [0.384, 4.475, 17.894], [4.362, 7.734, 21.978], [9.944, 9.48, 23.792], [1.439, 0.777, 19.513], [0.549, 5.993, 19.978], [4.444, 5.982, 18.643], [8.356, 9.466, 20.161], [4.287, 2.513, 16.157], [5.08, 7.82, 15.875], [7.451, 3.44, 15.625], [10.085, 7.26, 14.002], [7.17, 0.075, 15.606], [7.857, 1.999, 17.162], [9.749, 3.12, 15.626], [9.504, 9.378, 15.664], [4.081, 6.439, 12.115], [5.346, 0.988, 18.607], [4.588, 0.448, 13.969], [1.828, 7.784, 15.431], [9.31, 1.737, 12.08], [2.929, 5.704, 14.194], [0.644, 5.18, 15.028], [1.939, 5.896, 16.867], [3.684, 3.509, 14.096], [2.965, 0.68, 15.553], [4.369, 9.45, 16.46], [1.438, 6.709, 14.142]]}, "structure_after_r2SCAN": {"cell_angstrom": [10.5, 10.5, 29.0], "elements": "Si Si O O O O Si Si O Si Si Si O O Si O O O O O Si Si Si O Si Si O O Si Si O Si O O O O O Si Si O O O O O O O O O O O Si O Si O O O Si O O O Si O O O O O O O O Si Si O O O O O O O O Hf Hf O Hf Hf O O Hf O O Hf Hf O O O Hf O O O O O O O Hf O O Hf Hf Hf Hf O O Hf Hf O O O Hf Hf O O O O O O Hf O O Hf Hf O O O O Hf O O Hf O O O Hf O Hf O O W Ca O Ca O O O Ca O O O O O O Ca Ca Ca O W", "tags": "01010001011101111101010101100000111011110001101110110101101000011001101012222211222222211221121212121111111222211221222111212212121221111122111111111111111111111111", "positions_angstrom": [[0.085, 1.847, 6.278], [1.027, 8.151, 9.288], [5.733, 1.923, 8.941], [1.413, 2.271, 11.174], [9.48, 2.924, 5.647], [9.494, 8.159, 6.218], [8.336, 3.964, 6.274], [1.511, 9.224, 12.113], [6.788, 7.422, 5.989], [2.852, 3.049, 11.226], [6.891, 1.164, 9.762], [4.078, 0.444, 12.376], [6.843, 3.628, 5.7], [1.958, 7.638, 12.392], [5.511, 9.248, 10.43], [6.985, 7.753, 15.223], [6.075, 8.488, 11.739], [0.191, 9.631, 12.934], [8.656, 5.58, 6.17], [8.15, 9.069, 13.248], [0.212, 9.227, 6.57], [10.426, 2.814, 11.543], [4.4, 2.756, 8.546], [2.863, 4.444, 11.954], [8.275, 7.118, 6.65], [8.783, 6.965, 9.71], [1.356, 9.164, 10.518], [4.267, 8.167, 5.207], [3.259, 9.254, 5.957], [3.869, 7.798, 8.326], [1.657, 8.867, 5.846], [5.261, 3.991, 5.96], [6.808, 1.533, 11.344], [8.161, 5.594, 10.295], [1.882, 2.886, 14.717], [4.216, 2.88, 5.335], [4.408, 10.306, 10.922], [7.805, 2.199, 12.469], [7.569, 8.008, 12.151], [3.51, 3.214, 9.769], [1.594, 2.156, 5.729], [10.28, 0.24, 6.082], [2.362, 7.375, 8.754], [4.757, 8.018, 9.66], [2.605, 10.243, 12.724], [8.092, 7.309, 8.271], [8.354, 1.489, 9.187], [3.795, 2.047, 12.159], [5.675, 5.114, 11.35], [3.715, 9.208, 7.528], [7.224, 5.203, 11.608], [8.464, 8.13, 10.8], [5.203, 6.975, 5.886], [7.508, 6.475, 12.641], [8.313, 3.641, 7.855], [7.418, 1.822, 13.967], [9.648, 8.829, 13.894], [0.012, 2.103, 7.88], [10.416, 6.997, 9.568], [4.516, 6.73, 7.326], [3.172, 1.799, 6.006], [5.078, 5.465, 5.261], [3.427, 1.845, 7.617], [0.079, 3.76, 12.872], [9.893, 3.434, 10.107], [3.462, 0.288, 5.45], [4.916, 3.97, 7.573], [7.77, 3.838, 12.311], [6.609, 10.054, 9.582], [9.313, 2.744, 8.748], [0.447, 3.576, 14.482], [0.502, 9.185, 8.188], [3.3, 7.3, 17.682], [4.727, 4.033, 21.5], [2.251, 2.278, 23.258], [5.06, 5.783, 23.312], [10.309, 2.275, 23.313], [2.251, 5.78, 23.259], [6.134, 9.314, 19.541], [9.915, 5.779, 18.082], [3.617, 9.28, 21.785], [7.5, 9.281, 23.257], [6.205, 7.529, 22.887], [0.953, 4.025, 22.888], [4.727, 0.531, 21.501], [2.199, 7.53, 21.3], [0.952, 7.526, 22.886], [4.62, 7.514, 13.933], [7.813, 9.702, 17.375], [0.955, 0.526, 22.888], [8.868, 9.278, 21.785], [0.723, 2.317, 19.212], [6.266, 5.856, 19.45], [9.979, 0.527, 21.5], [4.361, 2.334, 17.702], [7.45, 7.526, 21.3], [3.074, 0.531, 17.558], [2.251, 9.278, 23.258], [10.61, 0.532, 17.548], [7.501, 5.781, 23.26], [8.542, 4.286, 17.546], [3.292, 9.274, 19.62], [7.424, 4.123, 19.226], [4.936, 5.767, 16.043], [3.29, 4.169, 17.688], [1.949, 7.532, 19.165], [1.928, 3.982, 19.238], [3.616, 5.782, 21.785], [6.202, 0.529, 22.888], [5.059, 9.279, 23.312], [7.497, 2.278, 23.257], [4.673, 9.431, 18.178], [9.781, 9.063, 17.503], [10.31, 5.776, 23.31], [2.2, 4.029, 21.302], [5.739, 7.603, 17.724], [8.866, 2.276, 21.786], [8.867, 5.777, 21.785], [5.057, 2.282, 23.313], [8.623, 7.301, 17.677], [3.289, 2.301, 19.586], [0.627, 7.297, 17.458], [9.977, 4.025, 21.501], [8.435, 2.296, 19.576], [3.617, 2.281, 21.785], [7.449, 0.528, 21.301], [0.81, 9.214, 19.091], [6.202, 4.03, 22.889], [9.852, 2.42, 17.484], [7.447, 4.03, 21.302], [8.714, 5.718, 19.709], [2.2, 0.531, 21.3], [9.978, 7.528, 21.498], [7.295, 7.686, 19.15], [5.816, 3.741, 18.083], [3.416, 5.74, 19.707], [7.488, 0.433, 18.931], [0.653, 4.201, 17.53], [4.728, 7.531, 21.498], [10.309, 9.276, 23.312], [1.725, 0.531, 19.107], [0.879, 5.785, 19.52], [4.749, 5.736, 18.182], [8.729, 9.289, 19.608], [4.639, 2.297, 15.768], [5.309, 7.555, 15.54], [7.325, 3.235, 15.744], [10.02, 7.268, 13.586], [7.082, -0.125, 15.192], [8.002, 1.679, 17.155], [9.819, 2.899, 15.443], [9.647, 9.287, 15.416], [4.047, 6.392, 11.901], [5.6, 0.824, 18.248], [4.934, 0.235, 13.672], [1.691, 7.824, 15.137], [9.318, 1.724, 12.016], [2.805, 5.667, 14.103], [0.453, 5.22, 14.896], [2.218, 5.637, 16.408], [3.85, 3.609, 13.994], [3.246, 0.466, 15.21], [4.775, 9.31, 16.067], [1.313, 6.674, 13.925]]}, "run_times": ["melt and quench of 2 cells with the learned potential PET-MAD, 64 runs (164 atoms): 2,000 to 4,723 s each on 4 vCPUs (AMD EPYC, Intel Xeon).", "r²SCAN relaxation, 128 runs (164 atoms): 108 to 701 s each on 16 vCPUs (AMD EPYC, Intel Xeon).", "HSE06 single point, 4 runs (164 atoms): 412 to 460 s each on 16 vCPUs (AMD EPYC)."]}